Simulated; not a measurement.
{"formula": "SrMoF5", "space_group": "C2/c", "property": "lattice thermal conductivity", "of": {"temperature_K": 600}, "method": {"name": "the phonons' Boltzmann equation with three-phonon, four-phonon and isotope scattering but none by spins, and wave-like tunnelling between branches, on forces from r²SCAN+U", "program": "The DFT code, phono3py 4.13 and FourPhonon 1.3, with our own scripts for the force constants", "known_error": "In our tests near 300 K, some in PBEsol, crystals that were too anharmonic for this method or had imaginary modes came out at 0.3 to 4 times the measured value."}, "notes": ["The crystal is taken as perfectly ordered, and any mixing of its elements on one kind of site, as in a solid solution, would usually lower the conductivity, and greatly if their masses differ widely.", "The forces are those of the antiferromagnetic state that was calculated, at 0 K. Heat that the spins carry is left out, and so is their scattering of phonons. That scattering would lower the lattice's part, above all where the spins are disordered. In our test at 300 K, MnF₂, MnO and MnTe, and NiO and Fe₂O₃ with a U, came out at 0.7 to 1.4 times their measured conductivities, but Cr₂O₃ at 3.4 times.", "An element's sites are numbered in the order in which the structure lists them.", "Wavevectors q are in the reciprocal axes of the conventional cell.", "The remaining notes are on the crystal's structure and ground state.", "The gap in r²SCAN+U may be too narrow, but a U on Mo or W can also open a gap in a crystal that is really a metal.", "r²SCAN+U can choose the wrong magnetic order, or give one to a crystal that really has none."], "caution": "Some of these results are doubtful; see the notes after them.", "values": {"conductivity_W_per_m_K": null}, "structure": {"cell": {"a": 9.641, "b": 6.959, "c": 8.064, "beta": 114.65}, "sites": [["Sr", "4e", 0, 0.4585, 0.25], ["Mo", "4a", 0, 0, 0], ["F", "4e", 0, 0.0852, 0.25], ["F", "8f", 0.0093, 0.2951, 0.9726], ["F", "8f", 0.231, 0.0209, 0.6187]], "relaxed_in": "r²SCAN+U (U = 2.7 eV on Mo)", "starting_structure": "a guess, made by putting other elements into a known structure and scaling its cell"}, "ground_state": {"method": "r²SCAN+U", "program": "dft", "energy_above_hull_meV_per_atom": 25, "magnetic_order": "antiferromagnetic"}, "notes_on_the_results": {"notes": ["The conductivity isn't settled, since at 600 K the calculated widths of its phonons are on average 25.5% of their frequencies, counting none as over 100%, and we trust this perturbation theory only up to 8%. Without four-phonon scattering, whose calculated rates are unsure once they are so high, the mean width would be 8.9%. The fitted force constants give no imaginary phonon.", "The solution itself came to 0.91 W/(m K), as a mean over directions. That and the figures below may be far off, and count as no values. In our tests, crystals that were too anharmonic mostly came out at 0.4 to 0.9 times their measured conductivities, but CuI at 4 times. The force constants were fitted to the forces in 100 randomly displaced supercells, with Born charges found by perturbation theory with PBEsol+U, on the crystal as relaxed in that, with a U of 4.38 eV on Mo.", "By direction, the solution came to 1.10 W/(m K) along a, 0.67 along b and 0.91 along c, and its principal values are 0.67, 0.91 and 1.13. The lowest lies along b.", "The heat capacity is 2.27 MJ/(m³ K). In displacements as large as classical thermal motion's, the cubic forces are 28% of the harmonic ones. The strongest bonds set that figure, which says little of a loosely held atom. Over all the modes, most of which carry little heat, the phonons' widths are on average 25.5% of their frequencies, and would be 8.9% without four-phonon scattering. Four-phonon collisions make 43% of the scattering of those that carry the heat.", "Half of the heat is carried by phonons below 49 cm⁻¹, and nine tenths below 275, in a spectrum that reaches 610 and whose widest gap runs from 358 to 433. Half is carried by free paths of over 1.2 nm, in modes that hold 1.2% of the heat capacity. Half is carried by phonons that are faster than 2.7 km/s, and half by those that live longer than 0.40 ps. These medians follow whichever modes still carry the heat, so more scattering can raise them.", "By frequency, in steps of 50 cm⁻¹ from zero, the shares of the heat are 50, 17, 12, 5, 4, 3 and 5%, with 3% above 350. By branch, counted from the lowest at each wavevector, the first 6 carry 34, 16, 3, 3, 3 and 5%, and the other 36 together 37%.", "These are the 8 modes with the largest shares of the heat on this mesh of 630 wavevectors, each with its number of equivalent wavevectors, its frequency, speed and lifetime, and their joint share: branch 1 at q = (0, 1/9, 1/7), ×4, 22 cm⁻¹, 6.5 km/s, 3.1 ps, 5.2%; branch 2 at q = (0, 0, 1/7), ×2, 21 cm⁻¹, 7.1 km/s, 2.8 ps, 3.3%; branch 1 at q = (0, 2/9, 1/7), ×4, 25 cm⁻¹, 6.1 km/s, 2.8 ps, 3.3%; branch 2 at q = (0, 1/9, 0), ×2, 15 cm⁻¹, 2.8 km/s, 22 ps, 3.2%; branch 1 at q = (0, 0, 1/7), ×2, 17 cm⁻¹, 2.8 km/s, 14 ps, 2.6%; branch 2 at q = (1/5, 0, −1/7), ×2, 34 cm⁻¹, 4.7 km/s, 4.1 ps, 2.4%; branch 1 at q = (1/5, 0, −1/7), ×2, 18 cm⁻¹, 2.7 km/s, 12 ps, 2.3%; branch 1 at q = (1/5, 2/9, −2/7), ×4, 24 cm⁻¹, 5.1 km/s, 2.5 ps, 1.9%. The modes nearest Γ also stand for the longer waves that the mesh misses, so their shares, and those of the lowest frequencies, depend on the mesh. The four-phonon rates are sampled at random, so the lifetime and share of a mode that is scattered mostly that way can be far off.", "It would be 97% higher without four-phonon scattering, the same with one isotope of each element, and the same by relaxation times, which treat every collision as resisting the flow. The rise without four-phonon scattering is more than those collisions' share suggests, partly since it rests on modes with little other scattering, which are sampled coarsely. Tunnelling between modes gives 54% of it, or 0.49 W/(m K), which is left out of the shares of the heat above. Our own correction for the longest sound waves, which phono3py's mesh samples poorly, gives 5% of the conductivity. In grains of 100 nm, whose walls scatter every phonon, it is 0.87 W/(m K), or 96% as much. That includes 0.49 W/(m K) of tunnelling, which was calculated again with the walls' scattering added to the modes' widths. Of the heat in those grains, tunnelling aside, half is carried below 61 cm⁻¹ and nine tenths below 284, and the lowest three branches carry 49%. With tunnelling, the conductivity within such a grain is 1.06 W/(m K) along a, 0.64 along b and 0.88 along c. Tunnelling isn't calculated again for the mean values without four-phonon scattering and with one isotope of each element, but is held at 0.49 W/(m K).", "By the fitted force constants, the lowest optical mode at Γ is 40 cm⁻¹, with 100% of its kinetic energy on F (56% on F3 and 44% on F2); and the lowest mode of the waves that double the cell, at the zone-boundary point q = (1, 0, 0), is 28 cm⁻¹, moving the atoms mostly along c, with 35% of its kinetic energy on Sr, 35% on Mo and 30% on F (14% on F2). Under 40 cm⁻¹ the fit can be off by tens of cm⁻¹, and can hide a weak instability. A mode can be low because its atoms are heavy, so these shares needn't show which atom is held most loosely.", "At 600 K its phonons are strongly damped. Heat then also shifts their frequencies, which is left out, and can change the value by a third or more.", "A separate calculation of its harmonic spectrum, by frozen waves, found no imaginary mode at its own wavevectors.", "The remaining notes are on the crystal's structure and ground state.", "In rougher runs, whose k-points may differ, another magnetic order lies only 2.3 meV per Mo above the one that is given, and has a gap in r²SCAN+U that is about 0.5 eV narrower."]}, "run_times": {"this_property": ["Drawing of randomly displaced supercells: 2 s on 4 vCPUs (AMD EPYC).", "r²SCAN+U single point, 96 runs (spin-polarised): from 8 s (56 atoms, 4 k-points) to 52 s (70 atoms, 9 k-points) on 16 vCPUs, summing to 27 min.", "r²SCAN+U single point, 8 runs (42 atoms, 4 k-points, spin-polarised): 18 to 20 s each on 4 vCPUs (AMD EPYC), summing to 2.5 min.", "PBEsol+U single point (14 atoms, 45 k-points, spin-polarised): 9 s on 4 vCPUs (AMD EPYC).", "PBEsol+U single point (14 atoms, 180 k-points, spin-polarised): 14 s on 16 vCPUs (AMD EPYC).", "PBEsol+U relaxation (14 atoms, 45 k-points, spin-polarised, 5 steps): 11 s on 16 vCPUs (AMD EPYC).", "PBEsol+U single point with band energies, 2 runs (14 atoms, 180 k-points, spin-polarised): 18 s (bands at 51 k-points) and 22 s (bands at 180 k-points) on 16 vCPUs (AMD EPYC).", "PBEsol+U DFPT permittivity and Born charges with their ground state (14 atoms, 45 k-points, further k-points of its own for the field's response, spin-polarised): 69 s on 16 vCPUs (Intel Xeon).", "phono3py and FourPhonon, phonon Boltzmann transport with three-phonon scattering and randomly sampled four-phonon processes, after a fit of force constants to given forces (14 atoms, 630 three-phonon q-points): 6.5 min on 16 vCPUs (AMD EPYC).", "Together these used 9.6 vCPU-hours."]}}